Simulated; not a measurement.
{"formula": "BaAg2In3", "space_group": "Cmcm", "property": "Bader charges", "method": {"name": "r²SCAN, with Bader's analysis of the density", "program": "our DFT code", "known_error": "In our tests on over 100 crystals, our DFT code's and VASP's mean charges of an element differed by 0.01 e in the median, and by about 0.3 e at most, in perchlorates, where our DFT code's match a calculation with all the electrons."}, "notes": ["A Bader charge is not an oxidation state: in a salt it's usually smaller, and in an alloy it also counts how the atoms share the space.", "Our own script averages the atoms' charges, and gives any maximum of the density on a bond between two like atoms of a non-metal or metalloid to those atoms.", "Electrons between the atoms, as in an electride, count as an atom's unless the density has a maximum there."], "structure": {"cell": {"a": 11.668, "b": 9.395, "c": 5.732}, "sites": [["Ba", "4c", 0, 0.1709, 0.25], ["Ag", "8e", 0.2829, 0, 0], ["In", "4c", 0, 0.5659, 0.25], ["In", "8g", 0.1884, 0.7734, 0.25]], "relaxed_in": "r²SCAN", "starting_structure": "a calculated one from the Alexandria database"}, "values": {"mean_charges_e": {"Ba": 1.23, "Ag": -0.42, "In": -0.13}, "mean_basin_volumes_Å3": {"Ba": 30.8, "Ag": 22.8, "In": 26.9}}, "ground_state": {"method": "r²SCAN", "program": "our DFT code", "energy_above_hull_meV_per_atom": 40, "magnetic_order": "none"}, "run_times": {"this_property": ["Our DFT code, r²SCAN single point with Bader charges (12 atoms, 288 k-points): 18 s on 16 vCPUs (Intel Xeon)."]}}